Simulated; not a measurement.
{"series": "Ions by the loss of X from SnMe2X2, in the gas", "what_changes": "the ligand X", "about": "These values are gathered from the members' own records, and the series may have further members that aren't given here. A pair of members is compared in the methods that have both. The methods disagree on it if two put it in opposite orders, each by more than any stated margin, and it's otherwise too close to tell if one is within that margin. Signs are counted likewise. A percentage is null where the mean size is within the margin. Agreement between methods doesn't show that they're right.", "quantities": [{"quantity": "the threshold at 0 K of dissociative attachment, with the electron on what is lost, in eV", "methods_and_checks": ["A threshold is the least energy that an electron has to bring for the parts at rest, with no barrier or resonance calculated, and a negative one means that the step gives out energy. Single points in PySCF, in a triple-zeta basis with diffuse functions (quadruple zeta for CCSD(T)), on ωB97X-D3(BJ) structures, with a shared spin–orbit shift and, unless the value is vertical, zero-point energy. A member may never have been made. Each ion has the lowest form that any start reached. Other isomers weren't searched for, and may lie lower. Thresholds of attachment aren't checked against measurements."], "members": [{"member": "e⁻ + SnH2Me2 → SnHMe2 + H⁻ (X = H)", "ωB97M-V": 2.48, "PBE0-D3(BJ)": 2.54, "r²SCAN-D4": 2.44, "B2GP-PLYP-D3(BJ)": 2.65, "CCSD(T)": 2.54}, {"member": "e⁻ + SnMe2F2 → SnMe2F + F⁻ (X = F)", "ωB97M-V": 1.86, "PBE0-D3(BJ)": 1.82, "r²SCAN-D4": 1.85, "B2GP-PLYP-D3(BJ)": 1.81, "CCSD(T)": 1.94}, {"member": "e⁻ + SnMe2Cl2 → SnMe2Cl + Cl⁻ (X = Cl)", "ωB97M-V": 0.47, "PBE0-D3(BJ)": 0.48, "r²SCAN-D4": 0.42, "B2GP-PLYP-D3(BJ)": 0.5, "CCSD(T)": 0.54}, {"member": "e⁻ + SnMe2Br2 → SnMe2Br + Br⁻ (X = Br)", "ωB97M-V": 0.18, "PBE0-D3(BJ)": 0.2, "r²SCAN-D4": 0.12, "B2GP-PLYP-D3(BJ)": 0.24, "CCSD(T)": 0.22}, {"member": "e⁻ + SnMe2I2 → SnMe2I + I⁻ (X = I)", "ωB97M-V": -0.19, "PBE0-D3(BJ)": -0.15, "r²SCAN-D4": -0.26, "B2GP-PLYP-D3(BJ)": -0.06, "CCSD(T)": -0.15}, {"member": "e⁻ + SnMe2(NH2)2 → SnMe2(NH2) + NH2⁻ (X = NH2, amido)", "ωB97M-V": 2.55, "PBE0-D3(BJ)": 2.54, "r²SCAN-D4": 2.41, "B2GP-PLYP-D3(BJ)": 2.53, "CCSD(T)": 2.56}, {"member": "e⁻ + SnMe2(OH)2 → SnMe2(OH) + OH⁻ (X = OH, hydroxo)", "ωB97M-V": 2.34, "PBE0-D3(BJ)": 2.32, "r²SCAN-D4": 2.27, "B2GP-PLYP-D3(BJ)": 2.3, "CCSD(T)": 2.37}, {"member": "e⁻ + SnMe2(OMe)2 → SnMe2(OMe) + OCH3⁻ (X = OMe, methoxo)", "ωB97M-V": 1.96, "PBE0-D3(BJ)": 1.86, "r²SCAN-D4": 1.79, "B2GP-PLYP-D3(BJ)": 1.98, "CCSD(T)": 2.06}], "agreement": {"margin": 0.05, "all methods": {"on_each_member's_sign": {"agree": 8, "disagree": 0}, "on_each_pair's_order": {"agree": 26, "disagree": 2}}, "PBE0-D3(BJ) against ωB97M-V": {"on_each_member's_sign": {"agree": 8, "disagree": 0}, "on_each_pair's_order": {"agree": 26, "disagree": 0, "too_close_to_tell": 2}, "mean_difference": -0.005, "mean_absolute_difference_as_percent_of_the_mean_size": 2.5, "mean_absolute_difference_in_changes_between_members_as_percent_of_their_mean_size": 4.6}, "r²SCAN-D4 against ωB97M-V": {"on_each_member's_sign": {"agree": 8, "disagree": 0}, "on_each_pair's_order": {"agree": 26, "disagree": 1, "too_close_to_tell": 1}, "mean_difference": -0.0762, "mean_absolute_difference_as_percent_of_the_mean_size": 5.1, "mean_absolute_difference_in_changes_between_members_as_percent_of_their_mean_size": 4.6}, "B2GP-PLYP-D3(BJ) against ωB97M-V": {"on_each_member's_sign": {"agree": 8, "disagree": 0}, "on_each_pair's_order": {"agree": 27, "disagree": 1}, "mean_difference": 0.0375, "mean_absolute_difference_as_percent_of_the_mean_size": 4.3, "mean_absolute_difference_in_changes_between_members_as_percent_of_their_mean_size": 7.3}, "CCSD(T) against ωB97M-V": {"on_each_member's_sign": {"agree": 8, "disagree": 0}, "on_each_pair's_order": {"agree": 27, "disagree": 0, "too_close_to_tell": 1}, "mean_difference": 0.0538, "mean_absolute_difference_as_percent_of_the_mean_size": 3.6, "mean_absolute_difference_in_changes_between_members_as_percent_of_their_mean_size": 2.7}}}, {"quantity": "the threshold at 0 K of dissociative ionisation, in eV", "methods_and_checks": ["A threshold is the least energy that an electron has to bring for the parts at rest, with no barrier or resonance calculated, and a negative one means that the step gives out energy. Single points in PySCF, in a triple-zeta basis with diffuse functions (quadruple zeta for CCSD(T)), on ωB97X-D3(BJ) structures, with a shared spin–orbit shift and, unless the value is vertical, zero-point energy. A member may never have been made. Each ion has the lowest form that any start reached. Other isomers weren't searched for, and may lie lower. The check that follows covers only the members that are marked as within it. On 16 measured thresholds of dissociative ionisation (of halomethanes, three hydrides and three carbonyls), ωB97M-V is off by a mean of 0.25 eV (2.1%), which passes the limit of 3% that was set beforehand, as do its trends."], "members": [{"member": "e⁻ + SnH2Me2 → SnHMe2⁺ + H + 2 e⁻ (X = H)", "ωB97M-V": 9.89, "PBE0-D3(BJ)": 9.79, "r²SCAN-D4": 9.89, "B2GP-PLYP-D3(BJ)": 9.8, "CCSD(T)": 9.97}, {"member": "e⁻ + SnMe2F2 → SnMe2F⁺ + F + 2 e⁻ (X = F)", "ωB97M-V": 12.26, "PBE0-D3(BJ)": 12.1, "r²SCAN-D4": 12.28, "B2GP-PLYP-D3(BJ)": 12.21, "CCSD(T)": 12.37}, {"member": "e⁻ + SnMe2Br2 → SnMe2Br⁺ + Br + 2 e⁻ (X = Br)", "ωB97M-V": 10.32, "PBE0-D3(BJ)": 10.35, "r²SCAN-D4": 10.42, "B2GP-PLYP-D3(BJ)": 10.35, "CCSD(T)": 10.4}, {"member": "e⁻ + SnMe2I2 → SnMe2I⁺ + I + 2 e⁻ (X = I)", "ωB97M-V": 9.55, "PBE0-D3(BJ)": 9.61, "r²SCAN-D4": 9.61, "B2GP-PLYP-D3(BJ)": 9.61, "CCSD(T)": 9.59}, {"member": "e⁻ + SnMe2(NH2)2 → SnMe2(NH2)⁺ + NH2 + 2 e⁻ (X = NH2, amido)", "ωB97M-V": 9.41, "PBE0-D3(BJ)": 9.27, "r²SCAN-D4": 9.23, "B2GP-PLYP-D3(BJ)": 9.33, "CCSD(T)": 9.48}, {"member": "e⁻ + SnMe2(OH)2 → SnMe2(OH)⁺ + OH + 2 e⁻ (X = OH, hydroxo)", "ωB97M-V": 10.66, "PBE0-D3(BJ)": 10.51, "r²SCAN-D4": 10.58, "B2GP-PLYP-D3(BJ)": 10.62, "CCSD(T)": 10.79}, {"member": "e⁻ + SnMe2(OMe)2 → SnMe2(OMe)⁺ + OCH3 + 2 e⁻ (X = OMe, methoxo)", "ωB97M-V": 9.95, "PBE0-D3(BJ)": 9.75, "r²SCAN-D4": 9.77, "B2GP-PLYP-D3(BJ)": 9.95, "CCSD(T)": 10.12}], "agreement": {"margin": 0.05, "all methods": {"on_each_member's_sign": {"agree": 7, "disagree": 0}, "on_each_pair's_order": {"agree": 20, "disagree": 1}}, "PBE0-D3(BJ) against ωB97M-V": {"on_each_member's_sign": {"agree": 7, "disagree": 0}, "on_each_pair's_order": {"agree": 20, "disagree": 0, "too_close_to_tell": 1}, "mean_difference": -0.0943, "mean_absolute_difference_as_percent_of_the_mean_size": 1.2, "mean_absolute_difference_in_changes_between_members_as_percent_of_their_mean_size": 10.8}, "r²SCAN-D4 against ωB97M-V": {"on_each_member's_sign": {"agree": 7, "disagree": 0}, "on_each_pair's_order": {"agree": 20, "disagree": 1}, "mean_difference": -0.0371, "mean_absolute_difference_as_percent_of_the_mean_size": 0.9, "mean_absolute_difference_in_changes_between_members_as_percent_of_their_mean_size": 12.7}, "B2GP-PLYP-D3(BJ) against ωB97M-V": {"on_each_member's_sign": {"agree": 7, "disagree": 0}, "on_each_pair's_order": {"agree": 21, "disagree": 0}, "mean_difference": -0.0243, "mean_absolute_difference_as_percent_of_the_mean_size": 0.5, "mean_absolute_difference_in_changes_between_members_as_percent_of_their_mean_size": 6.4}, "CCSD(T) against ωB97M-V": {"on_each_member's_sign": {"agree": 7, "disagree": 0}, "on_each_pair's_order": {"agree": 21, "disagree": 0}, "mean_difference": 0.0971, "mean_absolute_difference_as_percent_of_the_mean_size": 0.9, "mean_absolute_difference_in_changes_between_members_as_percent_of_their_mean_size": 4.8}}}, {"quantity": "the threshold at 0 K of dissociative attachment, with the electron on what remains, in eV", "methods_and_checks": ["A threshold is the least energy that an electron has to bring for the parts at rest, with no barrier or resonance calculated, and a negative one means that the step gives out energy. Single points in PySCF, in a triple-zeta basis with diffuse functions (quadruple zeta for CCSD(T)), on ωB97X-D3(BJ) structures, with a shared spin–orbit shift and, unless the value is vertical, zero-point energy. A member may never have been made. Each ion has the lowest form that any start reached. Other isomers weren't searched for, and may lie lower. Thresholds of attachment aren't checked against measurements."], "members": [{"member": "e⁻ + SnH2Me2 → SnHMe2⁻ + H (X = H)", "ωB97M-V": 1.64, "PBE0-D3(BJ)": 1.59, "r²SCAN-D4": 1.55, "B2GP-PLYP-D3(BJ)": 1.57, "CCSD(T)": 1.6}, {"member": "e⁻ + SnMe2F2 → SnMe2F⁻ + F (X = F)", "ωB97M-V": 3.07, "PBE0-D3(BJ)": 3.03, "r²SCAN-D4": 3.11, "B2GP-PLYP-D3(BJ)": 3.05, "CCSD(T)": 3.11}, {"member": "e⁻ + SnMe2Br2 → SnMe2Br⁻ + Br (X = Br)", "ωB97M-V": 1.03, "PBE0-D3(BJ)": 1.19, "r²SCAN-D4": 1.17, "B2GP-PLYP-D3(BJ)": 1.1, "CCSD(T)": 1.04}, {"member": "e⁻ + SnMe2I2 → SnMe2I⁻ + I (X = I)", "ωB97M-V": 0.28, "PBE0-D3(BJ)": 0.47, "r²SCAN-D4": 0.39, "B2GP-PLYP-D3(BJ)": 0.41, "CCSD(T)": 0.28}, {"member": "e⁻ + SnMe2(NH2)2 → SnMe2(NH2)⁻ + NH2 (X = NH2, amido)", "ωB97M-V": 1.59, "PBE0-D3(BJ)": 1.56, "r²SCAN-D4": 1.41, "B2GP-PLYP-D3(BJ)": 1.55, "CCSD(T)": 1.57}, {"member": "e⁻ + SnMe2(OH)2 → SnMe2(OH)⁻ + OH (X = OH, hydroxo)", "ωB97M-V": 2.18, "PBE0-D3(BJ)": 2.14, "r²SCAN-D4": 2.11, "B2GP-PLYP-D3(BJ)": 2.17, "CCSD(T)": 2.22}, {"member": "e⁻ + SnMe2(OMe)2 → SnMe2(OMe)⁻ + OCH3 (X = OMe, methoxo)", "ωB97M-V": 1.48, "PBE0-D3(BJ)": 1.4, "r²SCAN-D4": 1.34, "B2GP-PLYP-D3(BJ)": 1.56, "CCSD(T)": 1.61}], "agreement": {"margin": 0.05, "all methods": {"on_each_member's_sign": {"agree": 7, "disagree": 0}, "on_each_pair's_order": {"agree": 18, "disagree": 0, "too_close_to_tell": 3}}, "PBE0-D3(BJ) against ωB97M-V": {"on_each_member's_sign": {"agree": 7, "disagree": 0}, "on_each_pair's_order": {"agree": 20, "disagree": 0, "too_close_to_tell": 1}, "mean_difference": 0.0157, "mean_absolute_difference_as_percent_of_the_mean_size": 5.2, "mean_absolute_difference_in_changes_between_members_as_percent_of_their_mean_size": 11.4}, "r²SCAN-D4 against ωB97M-V": {"on_each_member's_sign": {"agree": 7, "disagree": 0}, "on_each_pair's_order": {"agree": 20, "disagree": 0, "too_close_to_tell": 1}, "mean_difference": -0.0271, "mean_absolute_difference_as_percent_of_the_mean_size": 6.8, "mean_absolute_difference_in_changes_between_members_as_percent_of_their_mean_size": 14.7}, "B2GP-PLYP-D3(BJ) against ωB97M-V": {"on_each_member's_sign": {"agree": 7, "disagree": 0}, "on_each_pair's_order": {"agree": 18, "disagree": 0, "too_close_to_tell": 3}, "mean_difference": 0.02, "mean_absolute_difference_as_percent_of_the_mean_size": 3.7, "mean_absolute_difference_in_changes_between_members_as_percent_of_their_mean_size": 8.6}, "CCSD(T) against ωB97M-V": {"on_each_member's_sign": {"agree": 7, "disagree": 0}, "on_each_pair's_order": {"agree": 18, "disagree": 0, "too_close_to_tell": 3}, "mean_difference": 0.0229, "mean_absolute_difference_as_percent_of_the_mean_size": 2.5, "mean_absolute_difference_in_changes_between_members_as_percent_of_their_mean_size": 6.2}}}]}